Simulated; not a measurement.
{"formula": "UFe4P12", "space_group": "Im-3", "property": "effective masses", "method": {"name": "r²SCAN without spin–orbit coupling or phonons, as the bare bands' conductivity masses, averaged over each edge's carriers at 300 K", "program": "The DFT code and BoltzTraP2 26.3.1", "known_error": "We have no test on magnets or on bands as narrow as its electrons', whose masses depend strongly on the functional, and whose real carriers often hop as small polarons."}, "notes": ["The distance to the next band is the least at one k-point, among the states within 0.1 eV of the edge.", "The masses are averaged over magnetic domains.", "A density-of-states mass is that of one band with both spins which would hold as many carriers.", "The moments are held in their order, which a real crystal may have lost at 300 K. Another order, even of nearly the same energy, can halve or double a heavy mass.", "In reality an actinide's 5f bands are much changed by spin–orbit coupling and by correlation, which are left out, so the figures for any edge that is made of them are only a rough guide.", "Coordinates of k are in the reciprocal axes of the conventional cell.", "The remaining notes are on the crystal's structure and ground state.", "A partly filled 5f shell has several states in r²SCAN, and a calculation can end in one that is up to 0.1 eV per atom above the lowest, with another gap and another ranking of the magnetic orders.", "The ground state's moments on uranium are the spins alone, without the orbital moments that spin–orbit coupling brings. The real moments on uranium, and their order, may be quite different, or they may vanish.", "r²SCAN can choose the wrong magnetic order, or give one to a crystal that really has none."], "caution": "Some of these results are doubtful; see the notes after them.", "structure": {"cell": {"a": 7.746}, "sites": [["U", "2a", 0, 0, 0], ["Fe", "8c", 0.25, 0.25, 0.25], ["P", "24g", 0, 0.1511, 0.35]], "relaxed_in": "r²SCAN", "starting_structure": "a calculated one from the Materials Project"}, "values": {"electron_mass_mₑ": 11, "electron_density_of_states_mass_mₑ": 11, "effective_density_of_conduction_states_at_300_K_per_cm3": 9.1e+20, "conduction_bottom_at": "N", "distance_to_the_next_conduction_band_of_its_spin_eV": 0.17, "distance_to_the_conduction_bottom_of_the_other_spin_eV": 0.65, "hole_mass_mₑ": 0.88, "hole_density_of_states_mass_mₑ": 0.56, "effective_density_of_valence_states_at_300_K_per_cm3": 1.1e+19, "valence_top_at": "Γ", "distance_to_the_next_valence_band_of_its_spin_eV": 0.07, "distance_to_the_valence_top_of_the_other_spin_eV": 0.06}, "ground_state": {"method": "r²SCAN", "program": "dft", "energy_above_hull_meV_per_atom": 0, "magnetic_order": "ferromagnetic", "kind_of_order_is_decided_in_this_method": false}, "notes_on_the_results": {"notes": ["HSE06 puts the conduction bottom near k = (0.33, 0.33, 0), so the electrons' masses may differ from these.", "The gap of these bands, 0.38 eV, is well under HSE06's, 1.08, so their edges may be other states than the real ones, or have other shapes.", "The remaining notes are on the crystal's structure and ground state.", "In r²SCAN, a gap as narrow as this crystal's is often half the real one, or less."]}, "run_times": {"this_property": ["r²SCAN single point with band energies, 5 runs (17 atoms, 180 k-points, spin-polarised): from 42 s (bands at 68 k-points) to 63 s (bands at 320 k-points) on 16 vCPUs (AMD EPYC), summing to 4.6 min.", "BoltzTraP2, band interpolation and Boltzmann transport (17 atoms, 9 bands, 537 irreducible k-points): 9 s on 4 vCPUs (AMD EPYC).", "Together these used 74 vCPU-minutes."]}}